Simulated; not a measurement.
{"formula": "Ti5Te", "space_group": "Cmmm", "property": "altermagnetism and spin splitting", "method": {"name": "r²SCAN", "program": "dft", "known_error": "Its classing of a given order agreed with a second analysis for all 137 antiferromagnets in our tests, so it is as sure as the calculated order and structure."}, "notes": ["The values leave out spin–orbit coupling.", "The remaining notes are on the crystal's structure and ground state.", "r²SCAN can give a metal moments that are too large, or that the real one lacks, and can choose the wrong order."], "values": {"is_altermagnet": false, "largest_spin_moment_within_a_sphere_μB": 1.08}, "structure": {"cell": {"a": 4.103, "b": 13.102, "c": 3.983}, "sites": [["Ti", "2a", 0, 0, 0], ["Ti", "4i", 0, 0.3268, 0], ["Ti", "4j", 0, 0.1728, 0.5], ["Te", "2c", 0.5, 0, 0.5]], "relaxed_in": "r²SCAN", "starting_structure": "a calculated one from the Alexandria database"}, "ground_state": {"method": "r²SCAN", "program": "dft", "energy_above_hull_meV_per_atom": 75, "magnetic_order": "antiferromagnetic"}, "notes_on_the_results": {"notes": ["In the calculated order, spins are opposed in all of the Ti1–Ti1 pairs at 3.98 Å and in all at 4.10 Å. An element's sites are numbered as they come in the structure. The real crystal's pattern can be another.", "It isn't an altermagnet, since a translation takes one spin's atoms to the other's, which makes the two spins' bands the same at every k-point. None of the orders that were searched is one."]}}